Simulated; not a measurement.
{"formula": "Ti5CuSn3", "space_group": "P6_3/mcm", "property": "magnetic ordering temperature, exchange couplings and magnons", "method": {"name": "r²SCAN linear response, with a classical Monte Carlo", "program": "The DFT code and UppASD 6.0.2"}, "notes": ["The spins are turned slightly, with all the electrons free to relax, and the energy is mapped on E = −Σ J e·e over pairs of unit vectors, so a positive J favours parallel spins.", "The Curie–Weiss temperature is much rougher than an ordering temperature, and can have the wrong sign where couplings compete.", "A coupling's neighbours are the number of such pairs that an atom of its first site has, on average.", "An element's sites are numbered as they come in the structure.", "The values leave out spin–orbit coupling.", "The remaining notes are on the crystal's structure and ground state.", "r²SCAN can give a metal moments that are too large, or that the real one lacks, and can choose the wrong order."], "caution": "Some of these results are doubtful; see the notes after them.", "structure": {"cell": {"a": 8.164, "c": 5.563}, "sites": [["Ti", "4d", "1/3", "2/3", 0], ["Ti", "6g", 0.2671, 0, 0.25], ["Cu", "2b", 0, 0, 0], ["Sn", "6g", 0.6168, 0, 0.25]], "relaxed_in": "r²SCAN", "starting_structure": "a calculated one from the Materials Project"}, "values": {"curie_temperature_K": 92, "mean_field_temperature_K": 183, "curie_weiss_temperature_K": 183, "model_keeps_the_order": true, "magnon_bandwidth_meV": 187, "mean_spins_with_what_they_induce_μB": {"Ti1": 1.19}, "chief_couplings": [{"pair": "Ti1–Ti1", "distance_Å": 2.78, "neighbours": 2, "J_meV": 23.7}, {"pair": "Ti1–Ti1", "distance_Å": 4.71, "neighbours": 3, "J_meV": 1.4}, {"pair": "Ti1–Ti1", "distance_Å": 5.47, "neighbours": 6, "J_meV": 0.9}, {"pair": "Ti1–Ti1", "distance_Å": 5.56, "neighbours": 2, "J_meV": -8.6}, {"pair": "Ti1–Ti1", "distance_Å": 7.29, "neighbours": 6, "J_meV": 0.6}, {"pair": "Ti1–Ti1", "distance_Å": 8.34, "neighbours": 2, "J_meV": -1.6}, {"pair": "Ti1–Ti1", "distance_Å": 11.13, "neighbours": 2, "J_meV": 1.2}]}, "ground_state": {"method": "r²SCAN", "program": "dft", "energy_above_hull_meV_per_atom": 0, "magnetic_order": "ferromagnetic"}, "notes_on_the_results": {"notes": ["In this calculation it is a metal. The moment on Ti2 (0.23 μB) counts as induced, and not as a spin. Induced moments are by Hirshfeld's partitioning.", "All of one atom's couplings add up to: Ti1 +47.4 meV. The model fades them out between 12 and 24 Å, and each sum is of the faded ones, though the chief couplings are given whole.", "In the model this order is stable against every small turn, so no spiral, canting or other order lies lower.", "Moments this small change their size as they turn, which the model leaves out, so the temperatures may be wrong by a factor of two or more. Couplings that oppose this order cancel 37% of those that favour it. The Monte Carlo's figure is sensitive to errors in that share.", "The magnons are from linear spin-wave theory without anisotropy, and the stiffness D of ħω = Dq² is 197 meV Å², the geometric mean of three principal values that run from 68 to 330. That is an exchange stiffness A of 1.2 pJ/m. But the long waves depend too much on distant couplings for that to be given as a value. The higher magnons would be broadened by the electrons' spin flips. The model holds these small moments at a fixed size, so its magnons may be far off.", "The response is on a k-mesh of 324 points, with a smearing of 0.1 eV.", "A metal's distant couplings converge slowly. In our test on 142 metals of up to 16 atoms, by the force theorem, a k-mesh 1.5 times as fine, with the couplings faded out by 36 Å, changed the mean-field temperature by a median 1%. It changed those stiffnesses and magnon speeds that we would give as values by a median 3%, and one in ten by over 14%, and it reversed the order's stability against small turns in 9 of the metals."]}, "run_times": {"this_property": ["r²SCAN single point (18 atoms, 80 k-points, spin-polarised, light settings): 24 s on 4 vCPUs (AMD EPYC).", "r²SCAN single point with exchange couplings (18 atoms, 324 k-points, spin-polarised): 13 min on 16 vCPUs (Intel Xeon).", "UppASD, classical Heisenberg Monte Carlo temperature scan with the model's ground state and spin waves (4 spins and 1,436 couplings per cell, supercells of some thousands of spins): 7.3 min on 2 vCPUs (AMD EPYC).", "Together these used 3.9 vCPU-hours."]}}